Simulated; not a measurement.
{"formula": "C16H16N2O3S", "space_group": "P-1", "property": "spin–orbit splittings at the band edges", "method": {"name": "r²SCAN with spin–orbit coupling", "program": "dft", "known_error": "In our tests on 11 semiconductors with no atom heavier than tellurium, r²SCAN's split-off energies were typically 5% under the measured ones (in Carrier and Wei, arXiv:cond-mat/0403409), while its gaps are usually too narrow, and its spin splittings have had only one test against measurement (Sakano et al., arXiv:1205.3005)."}, "notes": ["The bands, and so the gap, were made self-consistent with spin–orbit coupling, with no atom moved.", "The crystal has an inversion, which with time reversal keeps every level twofold, so no band's spins are split.", "Coordinates of k are in the reciprocal axes of the conventional cell.", "The remaining notes are on the crystal's structure and ground state.", "In a crystal of molecules, the gap in r²SCAN+rVV10 was typically 35 to 45% narrower than by G₀W₀ in our tests."], "values": {"r²SCAN_gap_without_the_coupling_eV": 2.6, "r²SCAN_gap_with_the_coupling_eV": 2.6, "valence_top_at": "zone-boundary point k = (0.5, 0, −0.5)", "conduction_bottom_at": "zone-boundary point k = (0.5, −0.5, 0)", "valence_spin_splitting_meV": 0, "valence_spin_splitting_coefficient_α_eV_Å": 0, "conduction_spin_splitting_meV": 0, "conduction_spin_splitting_coefficient_α_eV_Å": 0}, "structure": {"cell": {"a": 7.393, "b": 8.996, "c": 12.022, "alpha": 92.1, "beta": 104.4, "gamma": 111.02}, "sites": [["C", "2i", 0.0187, 0.193, 0.4482], ["C", "2i", 0.0139, 0.7451, 0.3532], ["C", "2i", 0.0646, 0.3018, 0.5471], ["C", "2i", 0.1047, 0.2417, 0.3596], ["C", "2i", 0.1621, 0.6065, 0.9223], ["C", "2i", 0.197, 0.4607, 0.5539], ["C", "2i", 0.2336, 0.4017, 0.3663], ["C", "2i", 0.224, 0.8732, -0.0024], ["C", "2i", 0.2326, 0.9792, 0.0893], ["C", "2i", 0.2747, 0.1403, 0.0785], ["C", "2i", 0.2611, 0.9312, 0.8966], ["C", "2i", 0.2789, 0.5123, 0.4638], ["C", "2i", 0.2889, 0.9577, 0.298], ["C", "2i", 0.3086, 0.1973, 0.9766], ["C", "2i", 0.3022, 0.0926, 0.8865], ["C", "2i", 0.4081, 0.6018, 0.2641], ["H", "2i", 0.0723, 0.1583, 0.2834], ["H", "2i", 0.0556, 0.8084, 0.1722], ["H", "2i", 0.039, 0.5996, 0.8472], ["H", "2i", 0.0825, 0.9311, 0.5594], ["H", "2i", 0.127, 0.4906, 0.9536], ["H", "2i", 0.2339, 0.545, 0.6307], ["H", "2i", 0.2837, 0.9102, 0.461], ["H", "2i", 0.2793, 0.2203, 0.1496], ["H", "2i", 0.2637, 0.8536, 0.8268], ["H", "2i", 0.3027, 0.6397, 0.8978], ["H", "2i", 0.3029, 0.6632, 0.2537], ["H", "2i", 0.3384, 0.3227, 0.9674], ["H", "2i", 0.33, 0.1353, 0.8068], ["H", "2i", 0.3791, 0.6366, 0.4713], ["H", "2i", 0.4564, 0.6002, 0.1859], ["H", "2i", 0.4601, 0.3376, 0.6618], ["O", "2i", 0.0771, 0.3276, 0.7456], ["O", "2i", 0.1808, 0.7183, 0.0161], ["O", "2i", 0.3082, 0.4369, 0.2748], ["N", "2i", 0.1819, 0.9119, 0.1868], ["N", "2i", 0.1955, 0.8764, 0.3769], ["S", "2i", 0.4796, 0.8976, 0.6528]], "relaxed_in": "r²SCAN+rVV10", "starting_structure": "a measured one from the Crystallography Open Database"}, "ground_state": {"method": "r²SCAN+rVV10", "program": "dft", "energy_above_hull_meV_per_atom": 210, "magnetic_order": "none"}, "notes_on_the_results": {"notes": ["Without the coupling, neither edge is a threefold level that lies clear of the other bands, so no split-off energy is given.", "The remaining notes are on the crystal's structure and ground state.", "Its volume ends 7% smaller than in the measured structure from which it began. The calculation leaves out thermal and zero-point expansion."]}, "run_times": {"this_property": ["r²SCAN single point, 2 runs (76 atoms): 18 s (18 k-points) and 20 s (60 k-points) on 16 vCPUs.", "r²SCAN single point with band energies, 2 runs (76 atoms, 18 k-points): 55 s (bands at 53 k-points) and 56 s (bands at 96 k-points) on 16 vCPUs (Intel Xeon).", "r²SCAN+SOC single point with band energies (76 atoms, 18 k-points, with a search for the band edges over many further k-points): 64 s on 16 vCPUs (Intel Xeon).", "Together these used 57 vCPU-minutes."]}}